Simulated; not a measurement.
{"material": "amorphous Hf₀.₈Mg₀.₂O₁.₁N₀.₄₇ on Si", "family": "amorphous insulators on silicon, germanium and other cubic channels", "design": {"channel": "Si", "host": "Hf", "guest": "Mg", "share": 0.2, "nitrogen": 0.3}, "what": "one cell of amorphous Hf₀.₈Mg₀.₂O₁.₁N₀.₄₇", "formula": "Hf32Mg8N18O45", "method": "Quenched from the melt with the learned potential PET-MAD, which also gave the vibrations, and relaxed with its cell in r²SCAN (our DFT code). The gap with vibrations is from one snapshot, so its difference from the gap at rest is noisy. A gap is at Γ. It passes over one filled level for every 20 anions, and up to as many empty ones that are spread over fewer than ten atoms. The optical permittivity is from r²SCAN in VASP.", "check_against_measurements": {"summary": "This method failed its check, against internal photoemission from one group on 12 channels and photoemission from seven groups on silicon. Between channels, a change in the insulator's conduction edge over the channel's valence edge was 0.68 eV off (root mean square), where 0.5 was allowed and predicting no change gives 0.70. A change of insulator was 0.69 eV off for electrons, against 0.64, and 0.87 for holes, against 0.92. Without silica, both were about twice as far off as predicting no change. Against internal photoemission, the conduction edges of insulators other than silica lay 0.5 eV too low on silicon, on average, and 0.5 eV too high on germanium. Barriers for holes were 0.7 eV too high on average, and Al₂O₃'s and HfO₂'s on silicon 0.9 to 2.3 eV too high. Nine of the alloy channels weren't compared, SiGe among them. The channel's gap, which the barrier for electrons subtracts, is unchecked, as are the density, the permittivity and the bonds.", "properties": {}}, "caveats": ["By our own rule, a cell is partly crystallised if its cations' strongest Bragg peak is over half a perfect crystal's. Glassy ones have 0.15 to 0.4 of it, and some lie between.", "The hybrid's gaps of these glasses can miss those of real films by about 2 eV either way. Silica's is 9.9 eV against a measured 8.9 (Afanas'ev and Stesmans, 2000)."], "quench_ps": 14.4, "partly_crystallised": false, "density_g_cm3": 8.555, "optical_permittivity_zz": 4.73, "gap_ev": {"r2scan": 3.442, "hse06": 4.289, "dielectric_dependent_pbe0": 4.722, "dielectric_dependent_pbe0_with_vibrations": 4.57}, "cations": {"Hf": {"anions_around": 5.875, "median_bond_angstrom": 2.111}, "Mg": {"anions_around": 4.625, "median_bond_angstrom": 2.023}}, "largest_force_left_ev_angstrom": 0.025, "structure_from_learned_potential": {"lattice_angstrom": [[11.004, 0.0, 0.0], [0.0, 11.004, 0.0], [0.0, 0.0, 11.004]], "sites_fractional": [["Hf", 0.1621, 0.3964, 0.3558], ["O", 0.9912, 0.6998, 0.8306], ["Hf", 0.7056, 0.1212, 0.0958], ["Mg", 0.7987, 0.6141, 0.1619], ["Hf", 0.854, 0.9283, 0.9339], ["Hf", 0.0329, 0.2595, 0.789], ["O", 0.0595, 0.244, 0.9707], ["N", 0.4759, 0.0261, 0.8332], ["N", 0.0562, 0.4318, 0.7497], ["N", 0.8766, 0.908, 0.7345], ["O", 0.1723, 0.7488, 0.0735], ["N", 0.2551, 0.2445, 0.4016], ["Hf", 0.3975, 0.8827, 0.3074], ["O", 0.7343, 0.7675, 0.2547], ["Hf", 0.4724, 0.3838, 0.0333], ["O", 0.6994, 0.0617, 0.6106], ["N", 0.5496, 0.4168, 0.2214], ["Hf", 0.6387, 0.9743, 0.77], ["O", 0.3309, 0.0313, 0.6428], ["Hf", 0.3476, 0.607, 0.4864], ["Hf", 0.9177, 0.515, 0.8353], ["Hf", 0.8948, 0.0437, 0.5872], ["Mg", 0.4237, 0.0168, 0.0195], ["O", 0.6972, 0.337, 0.6791], ["O", 0.6294, 0.18, 0.2602], ["O", 0.8832, 0.5373, 0.6352], ["Mg", 0.306, 0.7179, 0.9514], ["O", 0.8284, 0.9814, 0.1316], ["O", 0.3872, 0.2341, 0.1512], ["Mg", 0.684, 0.8398, 0.4043], ["Mg", 0.1359, 0.6763, 0.2437], ["Hf", 0.4894, 0.5993, 0.2085], ["O", 0.0292, 0.7276, 0.6013], ["Mg", 0.0067, 0.6955, 0.0224], ["Hf", 0.6483, 0.1047, 0.4355], ["Hf", 0.16, 0.819, 0.4759], ["O", 0.8598, 0.2136, 0.18], ["O", 0.2631, 0.0831, 0.9609], ["O", 0.8456, 0.7715, 0.0403], ["Hf", 0.9546, 0.0641, 0.2851], ["Hf", 0.7157, 0.3521, 0.2894], ["O", 0.549, 0.9562, 0.388], ["Hf", 0.3916, 0.8609, 0.7155], ["O", 0.4792, 0.7896, 0.1701], ["N", 0.1278, 0.3768, 0.172], ["Hf", 0.7172, 0.266, 0.8466], ["O", 0.8225, 0.4446, 0.1782], ["O", 0.0237, 0.109, 0.4473], ["O", 0.1722, 0.1838, 0.7001], ["N", 0.3572, 0.5456, 0.0894], ["Hf", 0.1465, 0.934, 0.1092], ["Hf", 0.0787, 0.8512, 0.7657], ["O", 0.2609, 0.9671, 0.4197], ["N", 0.7135, 0.4529, 0.4447], ["N", 0.8552, 0.358, 0.9114], ["O", 0.0149, 0.3973, 0.4778], ["O", 0.3182, 0.9653, 0.1636], ["Hf", 0.9523, 0.3522, 0.0849], ["O", 0.3393, 0.4669, 0.348], ["O", 0.276, 0.7487, 0.334], ["N", 0.5095, 0.6707, 0.3925], ["Hf", 0.2161, 0.2174, 0.0787], ["Hf", 0.8397, 0.356, 0.558], ["N", 0.3033, 0.3357, 0.9403], ["N", 0.0487, 0.8994, 0.2667], ["O", 0.6776, 0.8499, 0.9086], ["O", 0.2501, 0.4881, 0.6024], ["O", 0.0159, 0.5184, 0.9955], ["O", 0.5786, 0.9935, 0.1001], ["Hf", 0.6507, 0.8201, 0.0992], ["N", 0.2905, 0.7621, 0.5859], ["Hf", 0.8487, 0.7278, 0.6745], ["Hf", 0.2022, 0.1101, 0.5208], ["O", 0.9694, 0.6548, 0.2002], ["Hf", 0.3377, 0.1466, 0.7906], ["N", 0.5243, 0.4656, 0.8721], ["Hf", 0.4246, 0.2986, 0.3194], ["O", 0.6156, 0.2613, 0.0046], ["N", 0.7563, 0.0888, 0.9038], ["O", 0.7939, 0.2286, 0.4296], ["Hf", 0.595, 0.633, 0.8885], ["O", 0.8111, 0.9872, 0.4072], ["O", 0.0929, 0.1077, 0.1654], ["Hf", 0.3687, 0.4636, 0.7587], ["O", 0.523, 0.2371, 0.4635], ["O", 0.0385, 0.9264, 0.9438], ["O", 0.4149, 0.2891, 0.7107], ["N", 0.6249, 0.6313, 0.0703], ["Mg", 0.8984, 0.8153, 0.217], ["O", 0.0846, 0.9537, 0.6025], ["N", 0.4831, 0.531, 0.6111], ["Hf", 0.0726, 0.5358, 0.5897], ["O", 0.5656, 0.8465, 0.6663], ["O", 0.7573, 0.6286, 0.8001], ["Hf", 0.2087, 0.4816, 0.0038], ["O", 0.1429, 0.5951, 0.4184], ["O", 0.7471, 0.7363, 0.5302], ["N", 0.9032, 0.2031, 0.6717], ["Mg", 0.5423, 0.3477, 0.5995], ["O", 0.4524, 0.7401, 0.8562], ["O", 0.2528, 0.575, 0.8544], ["Hf", 0.6243, 0.5963, 0.5112], ["O", 0.2431, 0.8504, 0.8341]]}, "structure_after_r2scan": {"lattice_angstrom": [[11.073, 0.063, 0.112], [0.063, 11.404, 0.205], [0.112, 0.205, 10.577]], "sites_fractional": [["Hf", 0.1719, 0.3966, 0.3542], ["O", 0.99, 0.7035, 0.8281], ["Hf", 0.7172, 0.1062, 0.0934], ["Mg", 0.8222, 0.5915, 0.2658], ["Hf", 0.8616, 0.9152, 0.9104], ["Hf", 0.0399, 0.2661, 0.7865], ["O", 0.0663, 0.2418, 0.9726], ["N", 0.4754, 0.0253, 0.8366], ["N", 0.0566, 0.4345, 0.7481], ["N", 0.8541, 0.901, 0.7119], ["O", 0.1468, 0.7767, 0.0685], ["N", 0.254, 0.2375, 0.3859], ["Hf", 0.3984, 0.8894, 0.2978], ["O", 0.7419, 0.7614, 0.2725], ["Hf", 0.4909, 0.3506, 0.022], ["O", 0.6928, 0.0922, 0.6316], ["N", 0.5412, 0.4068, 0.1992], ["Hf", 0.6352, 0.9694, 0.7711], ["O", 0.3267, 0.0292, 0.6369], ["Hf", 0.3393, 0.6159, 0.498], ["Hf", 0.9117, 0.5087, 0.8343], ["Hf", 0.891, 0.0493, 0.5896], ["Mg", 0.4427, 0.0415, 0.0307], ["O", 0.6981, 0.352, 0.6699], ["O", 0.6226, 0.1812, 0.258], ["O", 0.8853, 0.5383, 0.627], ["Mg", 0.307, 0.7158, 0.9691], ["O", 0.8459, 0.9867, 0.1508], ["O", 0.3963, 0.2055, 0.1453], ["Mg", 0.6841, 0.8527, 0.4168], ["Mg", 0.1601, 0.6768, 0.236], ["Hf", 0.4734, 0.5916, 0.2064], ["O", 0.0258, 0.7261, 0.5838], ["Mg", 0.996, 0.6846, 0.0301], ["Hf", 0.6415, 0.1093, 0.4395], ["Hf", 0.1449, 0.8419, 0.4588], ["O", 0.8482, 0.2212, 0.1748], ["O", 0.2637, 0.0969, 0.9513], ["O", 0.8546, 0.7855, 0.0455], ["Hf", 0.9658, 0.0476, 0.2815], ["Hf", 0.7127, 0.3487, 0.2712], ["O", 0.5448, 0.9645, 0.3874], ["Hf", 0.3901, 0.8617, 0.7175], ["O", 0.483, 0.7824, 0.1793], ["N", 0.1213, 0.3641, 0.1741], ["Hf", 0.7504, 0.2382, 0.8124], ["O", 0.8228, 0.4496, 0.1665], ["O", 0.0176, 0.1176, 0.4489], ["O", 0.1759, 0.1922, 0.6884], ["N", 0.3039, 0.5882, 0.1285], ["Hf", 0.1712, 0.9483, 0.0302], ["Hf", 0.1064, 0.8258, 0.7467], ["O", 0.26, 0.9765, 0.4084], ["N", 0.7325, 0.4737, 0.4117], ["N", 0.8615, 0.3465, 0.9004], ["O", 0.0191, 0.3997, 0.4731], ["O", 0.3253, 0.9517, 0.1385], ["Hf", 0.9477, 0.3468, 0.08], ["O", 0.3529, 0.4489, 0.3566], ["O", 0.2763, 0.7616, 0.3476], ["N", 0.4979, 0.6557, 0.3894], ["Hf", 0.2161, 0.2202, 0.0913], ["Hf", 0.839, 0.3653, 0.5423], ["N", 0.3032, 0.3498, 0.9625], ["N", 0.0241, 0.8888, 0.3271], ["O", 0.6773, 0.8392, 0.906], ["O", 0.2485, 0.4945, 0.6145], ["O", 0.0105, 0.515, 0.9964], ["O", 0.5936, 0.9821, 0.1082], ["Hf", 0.6569, 0.8023, 0.1046], ["N", 0.266, 0.7644, 0.6162], ["Hf", 0.851, 0.726, 0.6674], ["Hf", 0.1954, 0.1102, 0.514], ["O", 0.9822, 0.6523, 0.2195], ["Hf", 0.3421, 0.1403, 0.7779], ["N", 0.5115, 0.4778, 0.8882], ["Hf", 0.4276, 0.2875, 0.3176], ["O", 0.6244, 0.2386, 0.9777], ["N", 0.7668, 0.0692, 0.9021], ["O", 0.7785, 0.2425, 0.4288], ["Hf", 0.5926, 0.6341, 0.8862], ["O", 0.7981, 0.0022, 0.4266], ["O", 0.1031, 0.0762, 0.1513], ["Hf", 0.3599, 0.4663, 0.7751], ["O", 0.5204, 0.2437, 0.4727], ["O", 0.0395, 0.9454, 0.8932], ["O", 0.4143, 0.2939, 0.7301], ["N", 0.6148, 0.6334, 0.0713], ["Mg", 0.9059, 0.8107, 0.2215], ["O", 0.0813, 0.9561, 0.6066], ["N", 0.4812, 0.5314, 0.6189], ["Hf", 0.0718, 0.538, 0.5816], ["O", 0.5583, 0.8676, 0.6488], ["O", 0.7609, 0.6246, 0.8026], ["Hf", 0.2017, 0.4868, 0.0238], ["O", 0.163, 0.5789, 0.4104], ["O", 0.7294, 0.7282, 0.5362], ["N", 0.8996, 0.2093, 0.6786], ["Mg", 0.5342, 0.3518, 0.6102], ["O", 0.4489, 0.7386, 0.853], ["O", 0.2484, 0.5821, 0.867], ["Hf", 0.6201, 0.5911, 0.5047], ["O", 0.2499, 0.8655, 0.8592]]}, "run_times": ["r²SCAN and HSE06 on the channel's crystal in our DFT code (8 atoms): 26 s on 16 vCPUs (Intel Xeon).", "melt, quench and vibrations of the glass with PET-MAD, 6 runs (103 atoms): 2,665 to 5,043 s each on 4 vCPUs (AMD EPYC).", "r²SCAN relaxation of the glass in our DFT code, 6 runs (103 atoms): 160 to 564 s each on 16 vCPUs (AMD EPYC, Intel Xeon).", "levels of the glass in our DFT code, once with HSE06 and twice with dielectric-dependent PBE0, 6 runs (103 atoms): 505 to 885 s each on 16 vCPUs (AMD EPYC, Intel Xeon).", "melt and quench of the insulator on the channel with PET-MAD, 10 runs (220 atoms): 639 to 3,434 s each on 16 vCPUs (AMD EPYC, Intel Xeon).", "r²SCAN relaxation of the stack in our DFT code, 10 runs (220 atoms): 149 to 372 s each on 16 vCPUs (AMD EPYC, Intel Xeon)."]}